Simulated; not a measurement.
{"subject": "A step of wet etching: the Si–N bond of SiF₃–NHSiH₃, attacked in water by water, with no further water molecules", "context": "The cluster is a free molecule that stands for one site of silicon nitride, with no lattice to hold it. The etchant is met in rinses and every aqueous bath. Clusters and etchants are crossed systematically, so this needn't be a workable etch, and one step's rate isn't a film's etch rate.", "cluster_smiles": "F[Si:1](F)(F)[NH:2][SiH3]", "etchant_smiles": "[OH2:3]", "numbered_atoms": "1 is the centre, 2 leaves it, and 3 or an atom like it attacks. Protons on N, O, S and halogens are free to move, so the names are of the starting forms.", "total_charge": 0, "method": {"search": "A learned potential (OrbMol-v2), with a correction for the solvent that we fitted to DFT, searched at random for the complexes, intermediates and saddles, with protons passing directly or by way of the other molecules. It kept only paths on which the named etchant breaks the named bond, though a water may bind the centre too, and which leave the cluster's other bonds whole. So an attack by another of the molecules, on another bond or on a capping group may be faster. Most of that search ran on a quicker network that we taught to copy the potential, which then refined the lowest. All structures are closed shells, so no path by way of radicals, or of the solid's own electrons and holes, was searched.", "structures_and_vibrations": "B3LYP-D4 in PySCF, in a C-PCM continuum of water with SMD's radii (but at least 2 Å for metals), then converged the lowest candidates, followed each saddle downhill to both its ends by relaxations in short steps, and gave the vibrations, by differences of its forces. Its basis is def2-SVP on H to F, and def2-TZVP on heavier atoms without the main groups' f functions, with diffuse functions on N, chalcogens and halogens. Every structure, vibration and energy here is from DFT or beyond. ", "energies": "Final energies are single points by PySCF, in the def2-TZVPD basis with density fitting, in SMD's continuum of water at 25 °C, with SMD18's radii for Br and I and at least 2 Å for each metal. Elements past Kr have def2's scalar-relativistic core potentials, and there is no other relativity, no spin–orbit coupling and no counterpoise correction. The second continuum is C-PCM, with 1.2 times the van der Waals radii (1.32 Å for H, and at least 2.4 Å for metals) and no surface tensions. The values in a vacuum are on the same structures. There most ions with two or more negative charges don't bind their last electrons, which only the basis holds in. CCSD(T) is a composite estimate of its basis limit in a vacuum, with ωB97M-V's solvation energy added: Hartree–Fock in quadruple zeta, MP2's correlation extrapolated from triple and quadruple zeta (both by PySCF), and Psi4's DLPNO-CCSD(T) less its local MP2 in triple zeta, with its normal cut-offs, but for a tight one on pairs and looser ones on triples. The bases are jun-cc-pV(n+d)Z for H, B to F and Al to Cl, cc-pwCVnZ for the d block, and aug-cc-pwCVnZ less its highest diffuse shell for the heavier p block, with core potentials from Cu on. The d block's outer cores and the heavier p block's d shells are correlated, and other cores are frozen. On 14 small reactions of ours, the local approximation was 0.014 eV (0.6% of their mean size) from canonical CCSD(T) on average, and at most 0.04 eV (3%), and bound every complex a little too weakly.", "charges_and_bond_orders": "Charges, Wiberg's bond orders (both in intrinsic atomic orbitals) and frontier levels are ωB97M-V's in SMD. Atoms are numbered by their lines in that point's own structure, and angles are in degrees.", "free_energies": "A free energy adds to each method's energy the zero-point and thermal terms of a rigid rotor and harmonic oscillator, with Grimme's free-rotor entropy for soft modes, at 1 mol/L. Each state is the lowest arrangement that was found for it, with no symmetry number or entropy of conformers, so values are for one bond. Changes of conformer and of hydrogen bonds, the moves of protons away from an intermediate's centre or within the reactants' and products' complexes, and a metal's uptake of water are all taken to be fast.", "barriers_and_rates": "The barrier is the largest rise in free energy along the path, from the separate reactants, their complex, or any intermediate that is reached before that rise's top. B3LYP-D4, with estimated thermal terms, judges which minima off the path are so reached. But where such a minimum seemed deep enough to raise the barrier, and its way in lay within about 30 kJ/mol of that top, ωB97M-V at 25 °C settles it for all methods. Every method's barrier is along the path that is lowest by ωB97M-V, which needn't be its own lowest. Rates are Eyring's, with no tunnelling or recrossing. The continuum is that of pure water at 25 °C at every temperature, which is a rough stand-in for a hot or concentrated bath, and its own entropy is counted in the energy. Bringing molecules together costs a gas's entropy here, so a barrier from the separate reactants probably grows too fast with temperature, by roughly 15 kJ/mol in 100 K, and these rates give no reliable activation energy."}, "known_errors": "These calculations missed their check against measurements, in every method. On 31 measured rates of molecules in water, ωB97M-V's barriers are 13 kJ/mol (17%) off on average, which is over a hundredfold in rate. It orders 49 of 53 clearly different pairs of molecules' rates rightly, but its differences are about as far off as the measured ones are large. Against 19 etch rates of Si, Ge and their compounds, each taken as one site's barrier, it's 27 kJ/mol (30%) off, and orders only 16 of 21 clear pairs rightly, so it doesn't predict selectivities. Its 22 activation energies are 30 kJ/mol (51%) too low on average. No molecule tested an oxidation, fluoride's attack on Si, or any bond of Si or Ge but Si–O, and nothing tested HfO₂, ZrO₂, a low-k film or any III–V compound but AlN. For Si–N bonds, ωB97M-V's barriers are 38 kJ/mol (40%) too low on average against six etch rates of silicon nitride, and they wrongly make it faster than silica in dilute HF. In our own tests, three new searches in place of the one, with an earlier and less thorough way of following them up, moved 102 barriers by 4 kJ/mol (6%) on average, 13 of them by over 10, and by at most 26. Converging and vibrating the structures again in a triple-zeta basis on every atom moved 21 smaller cases' barriers by 1.2 kJ/mol (1.4%) on average, and by at most 4. The forces leave out the grid's response. Adding it, on a finer grid, moved 34 structures' free energies by 0.3 kJ/mol on average (0.4% of a typical barrier), and by at most 3.", "separate_reactants": {"about": "The zero of every level is the cluster alone at 1 mol/L, and the etchant together with its waters at 55.3 mol/L, each in the continuum.", "cluster": {"centre": "Si2", "centre's_charge": 2.09, "centre's_neighbours": [{"atoms": "Si2–N5", "group": "NH(Si), which leaves", "length_ang": 1.665, "bond_order": 0.86, "charge": -1.22, "hydrogen_bonds_accepted": 0}, {"atoms": "Si2–F1", "group": "F", "length_ang": 1.595, "bond_order": 0.65, "charge": -0.57, "hydrogen_bonds_accepted": 0, "angle_from_the_leaving_atom": 115}, {"atoms": "Si2–F3", "group": "F", "length_ang": 1.59, "bond_order": 0.65, "charge": -0.57, "hydrogen_bonds_accepted": 0, "angle_from_the_leaving_atom": 111}, {"atoms": "Si2–F4", "group": "F", "length_ang": 1.592, "bond_order": 0.65, "charge": -0.57, "hydrogen_bonds_accepted": 0, "angle_from_the_leaving_atom": 113}], "highest_filled_eV": -10.574, "lowest_empty_eV": 0.729, "imaginary_modes_counted_as_real_per_cm": ["52i"]}, "etchant_with_its_waters": {"molecules": "H₂O", "highest_filled_eV": -11.678}}, "mechanism": "associative: the centre takes a new group, and the bond breaks afterwards", "lowest_path_found": [{"point": "the reactants' complex", "molecules": "Si₂H₄NF₃ + H₂O", "free_energy_at_25_C_kJ_per_mol": {"ωB97M-V": 13.8, "PBE0-D3(BJ)": 17.8, "r²SCAN-D4": 13.0, "LC-ωPBE-D3(BJ)": 18.6, "CCSD(T)": 18.0, "ωB97M-V in C-PCM": 12.9}, "energy_without_thermal_terms_by_ωB97M-V_kJ_per_mol": -16.2, "centre": "Si2", "centre's_charge": 2.04, "centre's_neighbours": [{"atoms": "Si2–N5", "group": "NH(Si), which leaves", "length_ang": 1.676, "bond_order": 0.85, "charge": -1.21, "hydrogen_bonds_accepted": 0}, {"atoms": "Si2–F1", "group": "F", "length_ang": 1.619, "bond_order": 0.6, "charge": -0.59, "hydrogen_bonds_accepted": 0, "angle_from_the_leaving_atom": 102}, {"atoms": "Si2–F3", "group": "F", "length_ang": 1.6, "bond_order": 0.64, "charge": -0.57, "hydrogen_bonds_accepted": 0, "angle_from_the_leaving_atom": 120}, {"atoms": "Si2–F4", "group": "F", "length_ang": 1.599, "bond_order": 0.64, "charge": -0.57, "hydrogen_bonds_accepted": 0, "angle_from_the_leaving_atom": 120}]}, {"point": "saddle 1", "what": "Between the two ends of its descents, Si2–O7 forms and H12 moves from O7 to N5.", "unstable_mode_per_cm": "1480i", "that_mode_mostly_changes": ["N5–H12", "O7–H12"], "free_energy_at_25_C_kJ_per_mol": {"ωB97M-V": 105.2, "PBE0-D3(BJ)": 98.0, "r²SCAN-D4": 93.0, "LC-ωPBE-D3(BJ)": 101.5, "CCSD(T)": 116.0, "ωB97M-V in C-PCM": 103.8}, "energy_without_thermal_terms_by_ωB97M-V_kJ_per_mol": 77.7, "centre": "Si2", "centre's_charge": 2.03, "centre's_neighbours": [{"atoms": "Si2–N5", "group": "NH(Si), which leaves", "length_ang": 1.809, "bond_order": 0.6, "charge": -1.11, "hydrogen_bonds_accepted": 0}, {"atoms": "Si2–F1", "group": "F", "length_ang": 1.617, "bond_order": 0.63, "charge": -0.58, "hydrogen_bonds_accepted": 0, "angle_from_the_leaving_atom": 120}, {"atoms": "Si2–F3", "group": "F", "length_ang": 1.612, "bond_order": 0.63, "charge": -0.58, "hydrogen_bonds_accepted": 0, "angle_from_the_leaving_atom": 120}, {"atoms": "Si2–F4", "group": "F", "length_ang": 1.654, "bond_order": 0.57, "charge": -0.62, "hydrogen_bonds_accepted": 0, "angle_from_the_leaving_atom": 96}, {"atoms": "Si2–O7", "group": "OH₂", "length_ang": 1.871, "bond_order": 0.44, "charge": -0.82, "hydrogen_bonds_accepted": 0, "angle_from_the_leaving_atom": 77}], "other_changing_bonds": [{"atoms": "N5–H12", "length_ang": 1.328, "bond_order": 0.39}, {"atoms": "O7–H12", "length_ang": 1.214, "bond_order": 0.41}]}, {"point": "intermediate 1", "what": "an adduct", "molecules": "Si₂H₆NOF₃", "free_energy_at_25_C_kJ_per_mol": {"ωB97M-V": -24.3, "PBE0-D3(BJ)": -22.8, "r²SCAN-D4": -28.0, "LC-ωPBE-D3(BJ)": -25.7, "CCSD(T)": -18.7, "ωB97M-V in C-PCM": -24.9}, "energy_without_thermal_terms_by_ωB97M-V_kJ_per_mol": -68.5, "centre": "Si2", "centre's_charge": 2.02, "centre's_neighbours": [{"atoms": "Si2–N5", "group": "NH₂(Si), which leaves", "length_ang": 1.963, "bond_order": 0.43, "charge": -0.95, "hydrogen_bonds_accepted": 0}, {"atoms": "Si2–F1", "group": "F", "length_ang": 1.629, "bond_order": 0.59, "charge": -0.6, "hydrogen_bonds_accepted": 0, "angle_from_the_leaving_atom": 87}, {"atoms": "Si2–F3", "group": "F", "length_ang": 1.628, "bond_order": 0.6, "charge": -0.6, "hydrogen_bonds_accepted": 0, "angle_from_the_leaving_atom": 87}, {"atoms": "Si2–F4", "group": "F", "length_ang": 1.669, "bond_order": 0.56, "charge": -0.62, "hydrogen_bonds_accepted": 0, "angle_from_the_leaving_atom": 179}, {"atoms": "Si2–O7", "group": "OH", "length_ang": 1.648, "bond_order": 0.73, "charge": -0.91, "hydrogen_bonds_accepted": 0, "angle_from_the_leaving_atom": 86}]}, {"point": "saddle 2", "what": "Between the two ends of its descents, Si2–N5 breaks.", "unstable_mode_per_cm": "96i", "that_mode_mostly_changes": ["Si2–N5"], "free_energy_at_25_C_kJ_per_mol": {"ωB97M-V": -5.7, "PBE0-D3(BJ)": -4.1, "r²SCAN-D4": -11.1, "LC-ωPBE-D3(BJ)": -0.8, "CCSD(T)": -3.5, "ωB97M-V in C-PCM": -9.1}, "energy_without_thermal_terms_by_ωB97M-V_kJ_per_mol": -37.6, "centre": "Si2", "centre's_charge": 2.12, "centre's_neighbours": [{"atoms": "Si2–N5", "group": "NH₂(Si), which leaves", "length_ang": 2.995, "bond_order": 0.06, "charge": -1.02, "hydrogen_bonds_accepted": 0}, {"atoms": "Si2–F1", "group": "F", "length_ang": 1.587, "bond_order": 0.65, "charge": -0.57, "hydrogen_bonds_accepted": 0, "angle_from_the_leaving_atom": 75}, {"atoms": "Si2–F3", "group": "F", "length_ang": 1.591, "bond_order": 0.65, "charge": -0.58, "hydrogen_bonds_accepted": 0, "angle_from_the_leaving_atom": 179}, {"atoms": "Si2–F4", "group": "F", "length_ang": 1.586, "bond_order": 0.65, "charge": -0.57, "hydrogen_bonds_accepted": 0, "angle_from_the_leaving_atom": 76}, {"atoms": "Si2–O7", "group": "OH", "length_ang": 1.602, "bond_order": 0.81, "charge": -0.9, "hydrogen_bonds_accepted": 0, "angle_from_the_leaving_atom": 73}]}, {"point": "the products' complex", "molecules": "SiOF₃⁻ + SiH₆N⁺", "free_energy_at_25_C_kJ_per_mol": {"ωB97M-V": -15.6, "PBE0-D3(BJ)": -21.0, "r²SCAN-D4": -26.1, "LC-ωPBE-D3(BJ)": -16.6, "CCSD(T)": -12.7, "ωB97M-V in C-PCM": -13.7}, "energy_without_thermal_terms_by_ωB97M-V_kJ_per_mol": -48.4, "centre": "Si2", "centre's_charge": 2.04, "centre's_neighbours": [{"atoms": "Si2–N5", "group": "NH₃(Si), which leaves", "length_ang": 3.775, "bond_order": 0, "charge": -0.81, "hydrogen_bonds_accepted": 0}, {"atoms": "Si2–F1", "group": "F", "length_ang": 1.61, "bond_order": 0.61, "charge": -0.59, "hydrogen_bonds_accepted": 0}, {"atoms": "Si2–F3", "group": "F", "length_ang": 1.61, "bond_order": 0.61, "charge": -0.59, "hydrogen_bonds_accepted": 0}, {"atoms": "Si2–F4", "group": "F", "length_ang": 1.612, "bond_order": 0.61, "charge": -0.59, "hydrogen_bonds_accepted": 0}, {"atoms": "Si2–O7", "group": "O", "length_ang": 1.55, "bond_order": 1.09, "charge": -1.12, "hydrogen_bonds_accepted": 1}], "imaginary_modes_counted_as_real_per_cm": ["8i"]}], "barrier": {"at_25_C_kJ_per_mol": {"ωB97M-V": 105.2, "PBE0-D3(BJ)": 98.0, "r²SCAN-D4": 93.0, "LC-ωPBE-D3(BJ)": 101.5, "CCSD(T)": 116.0, "ωB97M-V in C-PCM": 103.8}, "range_over_the_methods_kJ_per_mol": 23.0, "that_range_as_percent_of_ωB97M-V's_barrier": 22, "by_ωB97M-V_it_runs": "from the separate reactants to saddle 1", "its_parts_by_ωB97M-V_kJ_per_mol": {"energy_in_a_vacuum": 82.9, "the_continuum": -5.2, "zero_point_energy": 0.7, "thermal_enthalpy": -4.0, "minus_T_times_entropy": 30.8}, "the_same_rise_by_the_structures'_B3LYP-D4_kJ_per_mol": 110.0}, "rates": [{"celsius": 25, "barrier_by_ωB97M-V_kJ_per_mol": 105.2, "log10_of_the_rate_per_second_in_pure_water": {"ωB97M-V": -5.6, "PBE0-D3(BJ)": -4.4, "r²SCAN-D4": -3.5, "LC-ωPBE-D3(BJ)": -5.0, "CCSD(T)": -7.5, "ωB97M-V in C-PCM": -5.4}}, {"celsius": 80, "barrier_by_ωB97M-V_kJ_per_mol": 110.8, "log10_of_the_rate_per_second_in_pure_water": {"ωB97M-V": -3.5, "PBE0-D3(BJ)": -2.5, "r²SCAN-D4": -1.7, "LC-ωPBE-D3(BJ)": -3.0, "CCSD(T)": -5.1, "ωB97M-V in C-PCM": -3.3}}, {"celsius": 160, "barrier_by_ωB97M-V_kJ_per_mol": 119.0, "log10_of_the_rate_per_second_in_pure_water": {"ωB97M-V": -1.4, "PBE0-D3(BJ)": -0.5, "r²SCAN-D4": 0.1, "LC-ωPBE-D3(BJ)": -0.9, "CCSD(T)": -2.7, "ωB97M-V in C-PCM": -1.2}}], "another_path": {"mechanism": "associative: the centre takes a new group, and the bond breaks afterwards", "points": ["the reactants' complex", {"point": "saddle 3", "what": "Between the two ends of its descents, Si2–O7 forms.", "unstable_mode_per_cm": "115i", "that_mode_mostly_changes": ["Si2–O7"], "free_energy_at_25_C_kJ_per_mol": {"ωB97M-V": 16.5, "PBE0-D3(BJ)": 20.8, "r²SCAN-D4": 15.8, "LC-ωPBE-D3(BJ)": 20.9, "CCSD(T)": 21.8, "ωB97M-V in C-PCM": 16.7}, "energy_without_thermal_terms_by_ωB97M-V_kJ_per_mol": -18.6, "centre": "Si2", "centre's_charge": 2.02, "centre's_neighbours": [{"atoms": "Si2–N5", "group": "NH(Si), which leaves", "length_ang": 1.681, "bond_order": 0.84, "charge": -1.21, "hydrogen_bonds_accepted": 0}, {"atoms": "Si2–F1", "group": "F", "length_ang": 1.605, "bond_order": 0.63, "charge": -0.58, "hydrogen_bonds_accepted": 0, "angle_from_the_leaving_atom": 122}, {"atoms": "Si2–F3", "group": "F", "length_ang": 1.631, "bond_order": 0.58, "charge": -0.6, "hydrogen_bonds_accepted": 0, "angle_from_the_leaving_atom": 100}, {"atoms": "Si2–F4", "group": "F", "length_ang": 1.605, "bond_order": 0.63, "charge": -0.58, "hydrogen_bonds_accepted": 0, "angle_from_the_leaving_atom": 121}, {"atoms": "Si2–O7", "group": "OH₂", "length_ang": 2.309, "bond_order": 0.21, "charge": -0.72, "hydrogen_bonds_accepted": 0, "angle_from_the_leaving_atom": 83}]}, {"point": "intermediate 2", "what": "an adduct", "molecules": "Si₂H₆NOF₃", "free_energy_at_25_C_kJ_per_mol": {"ωB97M-V": 15.4, "PBE0-D3(BJ)": 20.3, "r²SCAN-D4": 16.0, "LC-ωPBE-D3(BJ)": 20.3, "CCSD(T)": 21.3, "ωB97M-V in C-PCM": 13.9}, "energy_without_thermal_terms_by_ωB97M-V_kJ_per_mol": -18.3, "centre": "Si2", "centre's_charge": 2.04, "centre's_neighbours": [{"atoms": "Si2–N5", "group": "NH(Si), which leaves", "length_ang": 1.679, "bond_order": 0.85, "charge": -1.21, "hydrogen_bonds_accepted": 0}, {"atoms": "Si2–F1", "group": "F", "length_ang": 1.603, "bond_order": 0.63, "charge": -0.58, "hydrogen_bonds_accepted": 0, "angle_from_the_leaving_atom": 120}, {"atoms": "Si2–F3", "group": "F", "length_ang": 1.621, "bond_order": 0.61, "charge": -0.6, "hydrogen_bonds_accepted": 0, "angle_from_the_leaving_atom": 103}, {"atoms": "Si2–F4", "group": "F", "length_ang": 1.603, "bond_order": 0.63, "charge": -0.58, "hydrogen_bonds_accepted": 0, "angle_from_the_leaving_atom": 120}, {"atoms": "Si2–O7", "group": "OH₂", "length_ang": 2.408, "bond_order": 0.16, "charge": -0.72, "hydrogen_bonds_accepted": 0, "angle_from_the_leaving_atom": 80}]}, {"point": "saddle 4", "what": "Between the two ends of its descents, H12 moves from O7 to N5.", "unstable_mode_per_cm": "1478i", "that_mode_mostly_changes": ["N5–H12", "O7–H12"], "free_energy_at_25_C_kJ_per_mol": {"ωB97M-V": 105.4, "PBE0-D3(BJ)": 98.2, "r²SCAN-D4": 93.0, "LC-ωPBE-D3(BJ)": 101.8, "CCSD(T)": 116.0, "ωB97M-V in C-PCM": 104.1}, "energy_without_thermal_terms_by_ωB97M-V_kJ_per_mol": 77.2, "centre": "Si2", "centre's_charge": 2.03, "centre's_neighbours": [{"atoms": "Si2–N5", "group": "NH(Si), which leaves", "length_ang": 1.809, "bond_order": 0.6, "charge": -1.11, "hydrogen_bonds_accepted": 0}, {"atoms": "Si2–F1", "group": "F", "length_ang": 1.612, "bond_order": 0.62, "charge": -0.58, "hydrogen_bonds_accepted": 0, "angle_from_the_leaving_atom": 116}, {"atoms": "Si2–F3", "group": "F", "length_ang": 1.653, "bond_order": 0.57, "charge": -0.62, "hydrogen_bonds_accepted": 0, "angle_from_the_leaving_atom": 96}, {"atoms": "Si2–F4", "group": "F", "length_ang": 1.618, "bond_order": 0.63, "charge": -0.58, "hydrogen_bonds_accepted": 0, "angle_from_the_leaving_atom": 124}, {"atoms": "Si2–O7", "group": "OH₂", "length_ang": 1.871, "bond_order": 0.44, "charge": -0.81, "hydrogen_bonds_accepted": 0, "angle_from_the_leaving_atom": 77}], "other_changing_bonds": [{"atoms": "N5–H12", "length_ang": 1.33, "bond_order": 0.39}, {"atoms": "O7–H12", "length_ang": 1.213, "bond_order": 0.42}]}, "intermediate 1", "saddle 2", "the products' complex"], "barrier_at_25_C_kJ_per_mol": {"ωB97M-V": 105.4, "PBE0-D3(BJ)": 98.2, "r²SCAN-D4": 93.0, "LC-ωPBE-D3(BJ)": 101.8, "CCSD(T)": 116.0, "ωB97M-V in C-PCM": 104.1}}, "net_reaction": {"about": "That bond's reaction with the neutral reagent, between separate molecules in the continuum with no explicit water, each at 1 mol/L but for water, which is pure. Against eight measured equilibria, ωB97M-V's net reactions are 28 kJ/mol (109%) too favourable for the four in which HF replaces a borate's OH, and 6 (47%) off on average for the rest.", "smiles": "F[Si](F)(F)N[SiH3] + O >> N[SiH3] + O[Si](F)(F)F", "free_energy_at_25_C_kJ_per_mol": {"ωB97M-V": -30.4, "PBE0-D3(BJ)": -28.5, "r²SCAN-D4": -34.3, "LC-ωPBE-D3(BJ)": -26.5, "CCSD(T)": -30.7, "ωB97M-V in C-PCM": -35.9}, "energy_without_thermal_terms_by_ωB97M-V_kJ_per_mol": -14.7}, "starts_in_the_search": 18397, "series": ["Si–NHSiH₃, with NH₂ or F on the centre, in which what changes is the number of F groups on the centre", "Si–NHSiH₃, with OH or F on the centre, in which what changes is the number of F groups on the centre", "SiF–NHSiH₃, with F or NHSiH₃ on the centre, in which what changes is the number of NHSiH₃ groups on the centre", "SiF₃ bound to N, in which what changes is the group that leaves", "SiF₃ bound to SiH₃ through a bridge, in which what changes is the bridge", "SiF₃–NHSiH₃ with each etchant"], "structures_ang": {"the separate cluster": ["F -2.493 -0.786 0.443", "Si -0.960 -1.150 0.191", "F -0.866 -1.523 -1.352", "F -0.737 -2.488 1.025", "N 0.131 0.044 0.590", "Si 0.981 1.204 -0.412", "H 0.312 0.137 1.595", "H 0.671 2.580 0.040", "H 0.517 0.998 -1.800", "H 2.444 0.985 -0.320"], "the reactants' complex": ["F -0.492 0.117 -2.207", "Si -0.205 0.803 -0.769", "F -1.576 1.598 -0.548", "F 0.932 1.859 -1.157", "N 0.165 -0.521 0.188", "Si 0.125 -2.217 -0.243", "O 0.268 1.953 1.387", "H 0.462 -0.322 1.143", "H 0.405 -2.970 1.000", "H 1.147 -2.545 -1.267", "H -1.205 -2.594 -0.777", "H 0.457 2.895 1.247", "H -0.481 1.944 2.004"], "saddle 1": ["F -2.089 0.126 0.852", "Si -0.821 -0.849 0.609", "F -0.787 -2.250 1.406", "F -1.475 -1.516 -0.756", "N 0.676 -0.221 -0.190", "Si 0.644 0.954 -1.524", "O 0.096 -0.029 2.018", "H 1.354 -0.973 -0.374", "H 2.001 1.526 -1.653", "H -0.341 1.987 -1.135", "H 0.238 0.299 -2.786", "H 0.802 0.211 1.060", "H -0.298 0.735 2.473"], "intermediate 1": ["F 1.087 1.577 0.717", "Si 0.993 0.714 -0.661", "F 0.406 1.529 -1.943", "F 2.568 1.081 -1.071", "N -0.869 0.329 -0.170", "Si -1.146 -0.863 1.174", "O 1.212 -0.919 -0.687", "H -1.353 -0.006 -1.014", "H -1.199 -2.202 0.562", "H -0.039 -0.725 2.138", "H -2.438 -0.510 1.799", "H -1.330 1.222 0.048", "H 2.109 -1.226 -0.893"], "saddle 2": ["F 0.312 -2.580 -0.057", "Si 1.298 -1.487 -0.651", "F 2.463 -2.314 -1.351", "F 0.551 -0.749 -1.841", "N -0.854 0.098 0.700", "Si -1.178 1.695 0.079", "O 2.028 -0.548 0.421", "H -0.806 0.024 1.720", "H -0.052 2.572 0.480", "H -1.254 1.600 -1.397", "H -2.441 2.306 0.578", "H -1.493 -0.630 0.375", "H 1.427 0.012 0.944"], "the products' complex": ["F -1.300 2.180 -2.536", "Si -0.706 1.998 -1.051", "F -0.689 3.506 -0.486", "F 0.854 1.688 -1.314", "N -0.477 -1.219 0.911", "Si 1.290 -1.383 0.489", "O -1.436 0.960 -0.161", "H -0.639 -1.162 1.926", "H 1.936 -0.175 1.033", "H 1.338 -1.452 -0.982", "H 1.772 -2.620 1.131", "H -0.902 -0.310 0.468", "H -1.041 -2.011 0.573"], "saddle 3": ["F 1.027 0.252 2.145", "Si 0.103 -0.410 1.012", "F 0.930 -1.801 0.803", "F -1.217 -1.028 1.685", "N 0.094 0.159 -0.570", "Si 0.728 -0.633 -1.995", "O -1.031 1.560 1.415", "H -0.315 1.077 -0.735", "H 2.192 -0.846 -1.898", "H 0.080 -1.949 -2.213", "H 0.431 0.265 -3.135", "H -1.959 1.566 1.127", "H -1.063 1.788 2.359"], "intermediate 2": ["F -0.987 1.321 1.762", "Si -0.919 1.178 0.167", "F -2.406 1.695 -0.219", "F -0.051 2.384 -0.435", "N -0.862 -0.344 -0.539", "Si 0.315 -1.633 -0.631", "O 1.311 0.527 0.803", "H -1.733 -0.570 -1.025", "H -0.370 -2.690 -1.418", "H 1.547 -1.247 -1.355", "H 0.664 -2.199 0.692", "H 1.471 0.498 1.760", "H 2.020 1.080 0.437"], "saddle 4": ["F -0.077 -0.265 2.218", "Si 0.897 -0.035 0.954", "F 1.093 1.582 1.237", "F 2.471 -0.344 1.159", "N 0.093 0.155 -0.655", "Si -1.545 0.812 -0.876", "O 0.627 -1.803 0.405", "H 0.742 0.540 -1.355", "H -1.922 0.599 -2.289", "H -1.582 2.254 -0.542", "H -2.422 0.050 0.038", "H 0.235 -1.163 -0.548", "H 1.392 -2.383 0.255"]}, "run_times": ["search by a learned potential (OrbMol-v2) plus a model of solvation (13 atoms): 950 s on 16 vCPUs (AMD EPYC).", "convergence of saddles, with the descents to their ends, by B3LYP-D4 in C-PCM water, in PySCF, 4 runs (13 atoms): 155 to 348 s each on 4 vCPUs (AMD EPYC).", "relaxation of the lowest candidates by B3LYP-D4 in C-PCM water, in PySCF, 9 runs (3 to 13 atoms): 16 to 665 s each on 4 vCPUs (AMD EPYC).", "vibrations by B3LYP-D4 in C-PCM water, in PySCF, 8 runs (13 atoms): 93 to 150 s each on 16 vCPUs (AMD EPYC).", "search by a learned potential (OrbMol-v2) plus a model of solvation, 4 runs (3 to 10 atoms): 10 to 213 s each on 4 vCPUs (AMD EPYC).", "vibrations by B3LYP-D4 in C-PCM water, in PySCF, 4 runs (3 to 10 atoms): 7 to 110 s each on 4 vCPUs (AMD EPYC).", "def2-TZVPD single points in PySCF, in four functionals in SMD water, and in ωB97M-V also in C-PCM and a vacuum, 12 runs (3 to 13 atoms): 18 to 254 s each on 4 vCPUs (AMD EPYC, Intel Xeon)."]}